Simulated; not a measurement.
{"formula": "K3BP2", "space_group": "C2/c", "property": "Seebeck coefficient against doping and temperature", "of": {"carriers": "holes"}, "method": {"name": "Boltzmann equation at a constant relaxation time, on HSE06's bands with spin–orbit coupling, as our own script fitted them to its levels and r²SCAN's", "program": "The DFT code and BoltzTraP2 26.3.1", "known_error": "In our only tests with gaps over 1 eV in r²SCAN, on three oxides and TiCoSb, whose gaps reach 2.2 eV, it fell short of all 14 measured coefficients, typically by a third. Our checks add no k-points between the lines that a note describes, so a value can occasionally be off by several times what they show, above all where many bands cross near an edge, as in a supercell."}, "notes": ["Each mass is that of one parabolic band with as many holes and the same conductivity or Seebeck coefficient.", "The values without an axis are for grains of all orientations side by side. In so low a symmetry the axes are the conductivity's principal ones, which are found anew at each doping and temperature.", "While one sign of carrier conducts, the coefficient depends on how the relaxation time changes with energy, and not on its length. The second set of values has scattering in proportion to the density of states, which in doped crystals missed measurements by more, nearly always falling short, and sometimes had the wrong sign.", "The highest power factor is sought among the dopings of 10¹⁷ to 10²¹ per cm³ that give the coefficient the carriers' own sign, and leave the Fermi level within 0.5 eV of the gap.", "Doping only moves the Fermi level in the static crystal's bands, which is crude at 10²¹ per cm³. Phonon drag and polarons are left out, and whether the crystal can be so doped or so heated isn't calculated.", "The remaining notes are on the crystal's structure and ground state.", "The gap in r²SCAN+rVV10 is typically 20 to 30% too narrow, by our tests."], "values": {"net_doping_per_cm3": [1e+18, 1e+19, 1e+20, 1e+21], "seebeck_coefficient_microvolt_per_K": {"300 K": [565, 370, 199, 84], "600 K": [696, 498, 306, 136], "900 K": [752, 554, 357, 170]}, "seebeck_coefficient_with_scattering_by_density_of_states_microvolt_per_K": {"300 K": [474, 278, 104, 30], "600 K": [594, 396, 207, 68], "900 K": [667, 469, 274, 107]}, "seebeck_coefficient_by_axis_microvolt_per_K": {"best conducting": {"300 K": [550, 354, 183, 85], "600 K": [685, 487, 297, 137], "900 K": [748, 550, 354, 170]}, "second": {"300 K": [562, 367, 196, 84], "600 K": [693, 495, 322, 134], "900 K": [759, 560, 362, 169]}, "third": {"300 K": [606, 411, 236, 82], "600 K": [717, 519, 303, 135], "900 K": [751, 552, 356, 170]}}, "conductivity_over_relaxation_time_1e18_per_ohm_m_s": {"300 K": [0.019, 0.19, 1.8, 14], "600 K": [0.015, 0.15, 1.5, 12], "900 K": [0.012, 0.12, 1.2, 10]}, "conductivity_over_relaxation_time_by_axis_1e18_per_ohm_m_s": {"best conducting": {"300 K": [0.029, 0.28, 2.5, 18], "600 K": [0.02, 0.2, 1.9, 16], "900 K": [0.016, 0.16, 1.5, 13]}, "second": {"300 K": [0.016, 0.16, 1.5, 13], "600 K": [0.012, 0.12, 1.2, 11], "900 K": [0.011, 0.11, 1.1, 9.4]}, "third": {"300 K": [0.012, 0.12, 1.3, 12], "600 K": [0.012, 0.12, 1.2, 10], "900 K": [0.01, 0.1, 0.98, 8.6]}}, "fermi_level_below_the_valence_band_top_eV": {"300 K": [-0.1, -0.04, 0.03, 0.15], "600 K": [-0.28, -0.16, -0.03, 0.12], "900 K": [-0.48, -0.3, -0.12, 0.08]}, "conductivity_mass_in_electron_masses": {"300 K": [1.5, 1.5, 1.6, 2.0], "600 K": [1.9, 1.9, 1.9, 2.3], "900 K": [2.3, 2.3, 2.4, 2.7]}, "seebeck_mass_in_electron_masses": {"300 K": [1.7, 1.8, 2.1, 2.9], "600 K": [2.4, 2.4, 2.5, 2.6], "900 K": [2.5, 2.5, 2.5, 2.4]}, "highest_power_factor_over_relaxation_time_1e10_W_per_m_K2_s": {"300 K": 11, "600 K": 23, "900 K": 30}, "doping_at_that_power_factor_per_cm3": {"300 K": 7e+20, "600 K": 7e+20, "900 K": 9e+20}, "seebeck_coefficient_at_that_power_factor_microvolt_per_K": {"300 K": 104, "600 K": 157, "900 K": 176}, "gap_of_these_bands_eV": 2.41}, "structure": {"cell": {"a": 9.245, "b": 8.787, "c": 8.996, "beta": 111.52}, "sites": [["K", "4e", 0, 0.152, 0.25], ["K", "8f", 0.2049, 0.4492, 0.9829], ["B", "4e", 0, 0.7826, 0.25], ["P", "8f", 0.1279, 0.2217, 0.6443]], "relaxed_in": "r²SCAN+rVV10", "starting_structure": "a measured one from the Crystallography Open Database"}, "ground_state": {"method": "r²SCAN+rVV10", "program": "dft", "energy_above_hull_meV_per_atom": 0, "magnetic_order": "none"}, "notes_on_the_results": {"notes": ["The bands are r²SCAN's, corrected by a fit to HSE06's own levels at 54 k-points. Near the edges the fit misses a point that is left out of it by about 3 meV, on average.", "The bands have a gap of 2.41 eV, against a gap of 2.03 eV in r²SCAN with spin–orbit coupling.", "Within 0.3 eV of their top, the valence bands have maxima at the zone-boundary point k = (0, 1, 0) (one valley) and at the zone-boundary point k = (0, 1, 0) (one valley, 0.07 eV lower). Here k is in the reciprocal axes of the conventional cell. Valleys with a barrier of under 15 meV between them count as one. Where two bands cross, the interpolation can make the crossing look like a valley.", "The sums count the calculated bands' states within 1.2 eV of the band edges, with BoltzTraP2's limit on the Fermi function's argument (fd._FD_XMAX) set to 60. For the second set, our script finds the mean squared velocity at each energy in bins of 0.005 meV, on up to eight randomly shifted k-meshes.", "BoltzTraP2 interpolated the bands from 831 k-points that symmetry leaves distinct, and misses further points near the edges by about 1 meV. The crystal's lattice planes lie up to 8.4 Å apart, so each k-point near a band edge was put on a line of 12 across the zone, at right angles to those planes. As a check, the sums were repeated with lines of half as many, and with a Fourier series that is smoother from one line to the next, each time with other random shifts. That changes the given tables of Seebeck coefficients and conductivities by 5% or less, with a coefficient's size taken as at least 86 μV/K and at most 500."]}, "run_times": {"this_property": ["r²SCAN single point (12 atoms, 32 k-points): 10 s on 4 vCPUs (AMD EPYC).", "r²SCAN single point (12 atoms, 147 k-points): 8 s on 16 vCPUs (AMD EPYC).", "r²SCAN single point with band energies (12 atoms, 32 k-points, bands at 74 k-points): 10 s on 16 vCPUs (AMD EPYC).", "r²SCAN single point with band energies, 2 runs (12 atoms, 32 k-points): 12 s (bands at 15 k-points) and 13 s (bands at 30 k-points) on 4 vCPUs (AMD EPYC).", "r²SCAN+SOC single point with band energies, 7 runs (12 atoms, 32 k-points): from 8 s (bands at 6 k-points) to 29 s (bands at 83 k-points) on 16 vCPUs (AMD EPYC), summing to 1.9 min.", "Gaussian-process model of a hybrid's correction to the bands, 3 runs: 1 to 2 s each on 4 vCPUs (AMD EPYC), summing to 4 s.", "HSE06+SOC single point with band energies, 2 runs (12 atoms, 12 k-points, light settings): 69 s (bands at 20 k-points) and 2.2 min (bands at 28 k-points) on 16 vCPUs (AMD EPYC).", "r²SCAN+SOC single point with band energies, 4 runs (12 atoms, 32 k-points): from 50 s (bands at 145 k-points) to 78 s (bands at 146 k-points) on 16 vCPUs (Intel Xeon), summing to 4.7 min.", "BoltzTraP2, band interpolation and Boltzmann transport, 3 runs (12 atoms, 8 bands): from 10 s to 18 s (both of those: 831 irreducible k-points) on 4 vCPUs (AMD EPYC), summing to 40 s.", "BoltzTraP2, band interpolation and search for valleys (12 atoms, 8 bands, 255 irreducible k-points): 3 s on 4 vCPUs (AMD EPYC).", "Together these used 2.8 vCPU-hours."]}}